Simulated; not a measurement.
{"formula": "Cu13Au2", "space_group": "P-1", "property": "relaxed structure and formation energy", "method": {"name": "r²SCAN", "program": "dft", "known_error": "On alloys and other crystals with few anions or none in our tests, it missed measured formation enthalpies by 0.05 eV per atom and volumes by 1.5% on average. Its competing phases and elements may have used any of our builds. Put on one zero, their energies agreed within 0.13 meV per atom in nine of ten, but about one magnetic run in fifty ended in another state."}, "notes": ["A learned potential took the relaxation's first steps, and DFT finished it. No distortion of lower symmetry was looked for, except any that an order of spins or orbitals brings, so the crystal may be unstable against one.", "The values with spin–orbit coupling rest on a further run, with no atom moved. All the others leave it out.", "The hull is built from a list of measured and predicted phases of these elements, in the same method. Most of those were relaxed by a learned potential and then loosely by DFT, which in a few left the potential's cell as it was.", "In our tests the cohesive energies of 22 transition metals missed by 0.4 eV per atom on average, and a compound carries its elements' errors in proportion.", "The states at the Fermi level are averaged over about 0.1 eV.", "A label such as Cu1 counts that element's sites, in the structure's order.", "The formation energy is relative to fcc Cu and fcc Au.", "Our list of phases has no other structure of this formula, so none was compared."], "values": {"formation_energy_eV_per_atom": -0.001, "energy_above_hull_meV_per_atom": 21, "cohesive_energy_eV_per_atom": 3.83, "band_gap_eV": 0.0, "states_at_fermi_level_per_eV_per_atom": 0.28, "unenhanced_sommerfeld_coefficient_mJ_per_K2_per_mol_of_atoms": 0.65, "density_g_per_cm3": 10.94, "volume_Å3_per_atom": 12.34, "magnetic_order": "none", "formation_energy_with_spin_orbit_eV_per_atom": -0.008, "band_gap_with_spin_orbit_eV": 0.0, "states_at_fermi_level_with_spin_orbit_per_eV_per_atom": 0.28, "dimensions_of_bonding": 3, "is_polar": false, "nearest_neighbours_Å": {"Cu–Cu": 2.48, "Cu–Au": 2.58}, "neighbours": {"Cu1, Cu2, Cu3 and Cu5": "10 Cu at 2.48 to 2.77 Å and 2 Au at 2.59 to 2.70 Å [cuboctahedron]", "Cu4 and Cu7": "11 Cu at 2.48 to 2.68 Å and 1 Au at 2.60 to 2.64 Å [cuboctahedron]", "Cu6": "10 Cu at 2.50 to 2.78 Å and 2 Au at 2.58 and 2.60 Å [cuboctahedron]", "Au": "11 Cu at 2.58 to 2.70 Å and 1 Au at 2.75 Å [cuboctahedron]"}, "lowest_mixture_of_other_formulas": [{"formula": "Cu3Au", "space_group": "Pm-3m", "share_of_atoms": 0.533, "formation_energy_eV_per_atom": -0.041, "structure_is_from": "the Materials Project"}, {"formula": "Cu", "share_of_atoms": 0.467}], "energy_above_that_mixture_meV_per_atom": 21}, "structure": {"cell": {"a": 5.759, "b": 5.821, "c": 6.358, "alpha": 68.53, "beta": 69.02, "gamma": 83.86}, "sites": [["Cu", "1a", 0, 0, 0], ["Cu", "2i", 0.0708, 0.7482, 0.3941], ["Cu", "2i", 0.2037, 0.1917, 0.2038], ["Cu", "2i", 0.2704, 0.9405, 0.5987], ["Cu", "2i", 0.3434, 0.6743, 0.9998], ["Cu", "2i", 0.3933, 0.3931, 0.3923], ["Cu", "2i", 0.4742, 0.1263, 0.7977], ["Au", "2i", 0.1419, 0.4659, 0.7881]], "relaxed_in": "r²SCAN", "before_relaxation": {"source": "a calculated one from the Alexandria database", "space_group": "P-1", "cell": {"a": 5.867, "b": 5.921, "c": 6.429, "alpha": 68.21, "beta": 68.62, "gamma": 84.3}, "sites": [["Cu", "1a", 0, 0, 0], ["Cu", "2i", 0.0698, 0.7474, 0.3941], ["Cu", "2i", 0.2043, 0.1919, 0.2033], ["Cu", "2i", 0.2699, 0.9407, 0.5982], ["Cu", "2i", 0.3428, 0.6744, 0.9995], ["Cu", "2i", 0.3936, 0.3931, 0.392], ["Cu", "2i", 0.4743, 0.1273, 0.797], ["Au", "2i", 0.1419, 0.4661, 0.7881]]}}, "notes_on_the_results": {"notes": ["The relaxed crystal is itself among the listed phases, one from Alexandria.", "No lower state came from starting with parallel spins."]}, "run_times": {"relaxation_and_ground_state": ["The learned potential PET-MAD, first guess at the structure, which DFT may not use (15 atoms): 18 s on 4 vCPUs (AMD EPYC).", "r²SCAN single point (15 atoms, 48 k-points, spin-polarised): 63 s on 4 vCPUs (Intel Xeon).", "r²SCAN single point, 4 runs (15 atoms): from 14 s (180 k-points, light settings) to 50 s (539 k-points) on 16 vCPUs (Intel Xeon), summing to 2.2 min.", "r²SCAN relaxation, 2 runs (15 atoms, 5 steps): 50 s (245 k-points) and 78 s (539 k-points) on 16 vCPUs (Intel Xeon).", "r²SCAN single point with band energies (15 atoms, 245 k-points, bands at 643 k-points): 62 s on 16 vCPUs (Intel Xeon).", "r²SCAN single point with density of states (15 atoms, 100 k-points, 800-point k-mesh for the density of states): 58 s on 16 vCPUs (Intel Xeon).", "r²SCAN+SOC single point with density of states (15 atoms, 100 k-points, 800-point k-mesh for the density of states): 2.6 min on 16 vCPUs (Intel Xeon).", "Together these used 2.5 vCPU-hours."]}}